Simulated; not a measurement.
{"material": "HfRuSi", "space_group": "P-62m (189)", "method": "Plane-wave PAW DFT in our DFT code, on a perfect, fully ordered crystal, which may really be disordered, or stable only at another pressure or temperature. The main method, r²SCAN, relaxed it at 0 K within its space group, and searched its primitive cell for a lower electronic or magnetic state. Its Fermi surface is in r²SCAN, PBEsol, LAK (the meta-GGA of Lebeda, Aschebrock and Kümmel), HSE06 and r²SCAN with spin–orbit coupling, all from that structure and any moments, with no further search. Spin–orbit coupling is left out unless it's named. The interpolated bands were cut into sheets at a row of energies, for a thermal mean at 295 K, and Chambers's formula was summed over the electrons' semiclassical orbits on them, without magnetic breakdown. Except in any section on phonons, the scattering isn't calculated. Every state is assumed to have either the same mean free path λ or the same relaxation time, whose size then cancels from the weak-field Hall coefficient.", "definitions": "The Hall tensor R is that of E = (R B) × J, and is negative for electrons. Its mean is a third of its trace. The Hall density is 1/|eR|, from that mean, and counts the carriers only for a single round pocket. ρλ is the resistivity times an equal path, and its mean is that of the mean conductivity. The Hall mobility is the size of the mean R over the mean resistivity, so in an anisotropic metal it mixes directions. It's left out where the anisotropy is extreme, or puts it above the mobility for every choice of axes. The ballistic conductance is per area of the named plane. x lies along a, y in the plane of a and b, and z at right angles to both.", "tests": "Our tests, as shares of a Hall tensor's largest component (or of 0.5e-10 m³/C, if that is more), for assumed scattering: in the main method, finer meshes and sheets moved about 4,000 metals' tensors at 0 K by a median 0.3%, about one in 100 by over 10%, and the worst by 56%. Our own sum over the triangles stands in for the orbits where the usual sheets failed, where ρλ differs over tenfold between directions, or where the tensors at 0 and 295 K lie very far apart. In PBEsol, VASP with BoltzTraP2 repeated 131 cells of up to 8 atoms within a median 2.5% for equal paths and 5% for equal times, though a tenth were over about 20% off, and the worst 73%. The finer settings moved the mean transverse magnetoresistance at 100 T nm by a median 0.3% of itself and up to 20%, where it's over 0.001%. HSE06's k-mesh is twice as coarse as the others', and neither it nor the phonons' meshes were tested.", "lab_check": "Our Hall coefficients missed their lab check, which was fixed beforehand for equal paths. In 15 nonmagnetic compounds at room temperature, two of them silicides and none an aluminide, the main method's differed from the measured ones by a median 59%, with one sign wrong, and 5 of 14 elements' signs were wrong too. For equal times the compounds' differed by 57%, with no sign wrong. With the phonons' own scattering they differed by 39%, with no sign wrong, in the 14 that gave a value. Most of the measurements are of films or were read off figures, and three doubtful ones were left out. Other studies of three of our worst misses, which we looked for only afterwards, differ from those used by up to tenfold and lie nearer to ours, so these figures may overstate our errors up to twofold.", "series": ["Crystals in P-62m with 3 Ru, 1+2 Si and 3 X in the primitive cell: Hall coefficients", "Crystals in P-62m with 3 Hf, 1+2 Si and 3 X in the primitive cell: Hall coefficients", "Crystals in P-62m with 3 Hf, 3 Ru and 1+2 X in the primitive cell: Hall coefficients"], "doubts": ["Some of these results are doubtful; see the notes after them."], "with_the_phonons'_scattering": "Its phonons weren't calculated, so its stability is unchecked too.", "Hall_coefficient_at_295_K_for_assumed_scattering_1e-10_m3_C": {"r²SCAN": {"equal_mean_free_paths": {"field along a": -3.32, "field along c": -7.07, "mean": -4.57}, "equal_relaxation_times": {"field along a": -0.543, "field along c": -9.24, "mean": -3.44}}, "PBEsol": {"equal_mean_free_paths": {"field along a": -3.41, "field along c": -4.46, "mean": -3.76}, "equal_relaxation_times": {"field along a": -0.82, "field along c": -8.07, "mean": -3.24}}, "LAK": {"equal_mean_free_paths": {"field along a": -3.4, "field along c": -8.5, "mean": -5.1}, "equal_relaxation_times": {"field along a": -0.395, "field along c": -9.25, "mean": -3.35}}, "HSE06": {"equal_mean_free_paths": {"field along a": -4.15, "field along c": -10.3, "mean": -6.2}, "equal_relaxation_times": {"field along a": -0.741, "field along c": -9.83, "mean": -3.77}}, "r²SCAN with spin–orbit coupling": {"equal_mean_free_paths": {"field along a": -3.25, "field along c": -7.6, "mean": -4.7}, "equal_relaxation_times": {"field along a": -0.481, "field along c": -9.38, "mean": -3.45}}}, "its_mean_for_equal_paths": {"sign": "All 5 methods with a value have it negative, though they share that assumption.", "range_across_methods_1e-10_m3_C": 2.44, "as_percent_of_their_mean_size": 50.0}, "from_that_mean": {"r²SCAN": {"sign": "as of electrons", "Hall_density_1e22_per_cm3": 1.37, "Hall_density_per_atom": 0.212, "Hall_mobility_for_each_nm_of_path_cm2_V_s": 2.97}, "PBEsol": {"sign": "as of electrons", "Hall_density_1e22_per_cm3": 1.66, "Hall_density_per_atom": 0.257, "Hall_mobility_for_each_nm_of_path_cm2_V_s": 2.46}, "LAK": {"sign": "as of electrons", "Hall_density_1e22_per_cm3": 1.22, "Hall_density_per_atom": 0.19, "Hall_mobility_for_each_nm_of_path_cm2_V_s": 3.31}, "HSE06": {"sign": "as of electrons", "Hall_density_1e22_per_cm3": 1.01, "Hall_density_per_atom": 0.156, "Hall_mobility_for_each_nm_of_path_cm2_V_s": 3.87}, "r²SCAN with spin–orbit coupling": {"sign": "as of electrons", "Hall_density_1e22_per_cm3": 1.33, "Hall_density_per_atom": 0.206, "Hall_mobility_for_each_nm_of_path_cm2_V_s": 3.04}}, "by_band_in_r²SCAN_for_equal_paths": {"about": "The bands near the Fermi level, upwards in energy, but for those with next to no part. Two that a screw axis sticks together on a face of the zone count as one.", "bands": [{"percent_of_the_conductivity": 6.7, "part_of_the_mean_Hall_coefficient_1e-10_m3_C": 2.18}, {"percent_of_the_conductivity": 46.3, "part_of_the_mean_Hall_coefficient_1e-10_m3_C": -4.64}, {"percent_of_the_conductivity": 26.1, "part_of_the_mean_Hall_coefficient_1e-10_m3_C": -2.11}, {"percent_of_the_conductivity": 21.0, "part_of_the_mean_Hall_coefficient_1e-10_m3_C": -0.003}]}, "magnetoresistance": {"about": "The rise of the resistivity in a field, in % and to no finer than 0.001, for equal paths. It depends only on the field times the path. A mean is over fields and currents along x, y and z. These values have no lab check.", "transverse_mean": {"r²SCAN": {"100 T nm": 1.8, "1000 T nm": 59.0}, "PBEsol": {"100 T nm": 1.8, "1000 T nm": 57.0}, "LAK": {"100 T nm": 1.8, "1000 T nm": 58.0}, "HSE06": {"100 T nm": 1.7, "1000 T nm": 57.0}, "r²SCAN with spin–orbit coupling": {"100 T nm": 1.7, "1000 T nm": 60.0}}, "longitudinal_mean": {"r²SCAN": {"100 T nm": 0.71, "1000 T nm": 13.0}, "PBEsol": {"100 T nm": 0.69, "1000 T nm": 13.0}, "LAK": {"100 T nm": 0.73, "1000 T nm": 13.0}, "HSE06": {"100 T nm": 0.69, "1000 T nm": 13.0}, "r²SCAN with spin–orbit coupling": {"100 T nm": 0.64, "1000 T nm": 13.0}}, "in_r²SCAN_at_100_T_nm": {"field along x": {"current along x": 1.0, "current along y": 2.6, "current along z": 0.35}, "field along y": {"current along x": 2.6, "current along y": 1.0, "current along z": 0.35}, "field along z": {"current along x": 2.5, "current along y": 2.5, "current along z": 0.065}}}, "Fermi_surface": {"r²SCAN": {"rho_lambda_1e-16_ohm_m2": {"along a": 44.4, "along c": 6.67, "mean": 15.4}, "mean_speed_1e5_m_s": 5.4, "ballistic_conductance_1e15_S_m2": {"(0001)": 0.812, "(10-10)": 0.218, "(11-20)": 0.215, "(10-11)": 0.709}}, "PBEsol": {"rho_lambda_1e-16_ohm_m2": {"along a": 41.1, "along c": 6.78, "mean": 15.3}, "mean_speed_1e5_m_s": 5.08, "ballistic_conductance_1e15_S_m2": {"(0001)": 0.801, "(10-10)": 0.227, "(11-20)": 0.224, "(10-11)": 0.704}}, "LAK": {"rho_lambda_1e-16_ohm_m2": {"along a": 46.8, "along c": 6.58, "mean": 15.4}, "mean_speed_1e5_m_s": 5.48, "ballistic_conductance_1e15_S_m2": {"(0001)": 0.821, "(10-10)": 0.211, "(11-20)": 0.208, "(10-11)": 0.714}}, "HSE06": {"rho_lambda_1e-16_ohm_m2": {"along a": 52.4, "along c": 6.72, "mean": 16.1}, "mean_speed_1e5_m_s": 6.47, "ballistic_conductance_1e15_S_m2": {"(0001)": 0.796, "(10-10)": 0.191, "(11-20)": 0.189, "(10-11)": 0.693}}, "r²SCAN with spin–orbit coupling": {"rho_lambda_1e-16_ohm_m2": {"along a": 45.7, "along c": 6.65, "mean": 15.5}, "mean_speed_1e5_m_s": 5.35, "ballistic_conductance_1e15_S_m2": {"(0001)": 0.812, "(10-10)": 0.212, "(11-20)": 0.21, "(10-11)": 0.708}}}, "at_0_K": {"Hall_coefficient_1e-10_m3_C": {"r²SCAN": {"equal_mean_free_paths": {"field along a": -3.12, "field along c": -7.14, "mean": -4.46}, "equal_relaxation_times": {"field along a": -0.585, "field along c": -9.28, "mean": -3.48}}}, "largest_change_of_a_component_with_finer_meshes_and_sheets_in_r²SCAN": {"equal_mean_free_paths": {"1e-10_m3_C": 0.051, "percent_of_the_largest_component": 0.7}, "equal_relaxation_times": {"1e-10_m3_C": 0.029, "percent_of_the_largest_component": 0.3}}}, "copper_calculated_likewise": {"Hall_coefficient_at_295_K_1e-10_m3_C": {"with_the_phonons'_scattering": {"r²SCAN": -0.399, "PBEsol": -0.389, "RPBE": -0.477}, "equal_mean_free_paths": {"r²SCAN": -0.357, "PBEsol": -0.358, "LAK": -0.35, "HSE06": -0.375}, "equal_relaxation_times": {"r²SCAN": -0.452, "PBEsol": -0.453, "LAK": -0.444, "HSE06": -0.472}}, "transverse_magnetoresistance_at_100_T_nm_percent": {"r²SCAN": 0.027, "PBEsol": 0.027, "LAK": 0.027, "HSE06": 0.028}}, "structure_in_r²SCAN": {"conventional_cell": {"lengths_A": [6.6253, 6.6253, 3.6709], "angles_deg": [90.0, 90.0, 120.0]}, "primitive_vectors_A": [[6.6253, 0.0, 0.0], [-3.3126, 5.7376, 0.0], [0.0, 0.0, 3.6709]], "fractional_sites": [["Hf", 0.4149, 0.0, 0.0], ["Hf", 0.0, 0.4149, 0.0], ["Hf", 0.5851, 0.5851, 0.0], ["Ru", 0.7544, 0.0, 0.5], ["Ru", 0.0, 0.7544, 0.5], ["Ru", 0.2456, 0.2456, 0.5], ["Si", 0.0, 0.0, 0.0], ["Si", 0.3333, 0.6667, 0.5], ["Si", 0.6667, 0.3333, 0.5]]}, "notes_on_the_results": {"doubts": ["In HSE06 the program warned of a possible lower state, with a gap or unpaired spins, though true metals can get that warning too. None was searched for.", "In r²SCAN its ρλ differs 6.7-fold between directions, so a polycrystal's Hall coefficient can lie far from this mean."]}, "run_times": ["r²SCAN relaxation of the crystal, with a search for lower electronic states, in our DFT code (9 atoms): 163 s on 32 vCPUs (AMD EPYC 9755).", "r²SCAN Fermi sheets at 295 K, with their orbits in a magnetic field, in our DFT code (9 atoms): 243 s on 16 vCPUs (Intel Xeon).", "r²SCAN Fermi sheets at 0 K, with their orbits in a magnetic field, in our DFT code, 2 runs (9 atoms): 71 to 84 s each on 16 vCPUs (AMD EPYC 9755, Intel Xeon).", "PBEsol Fermi sheets at 295 K, with their orbits in a magnetic field, in our DFT code (9 atoms): 86 s on 16 vCPUs (AMD EPYC).", "LAK Fermi sheets at 295 K, with their orbits in a magnetic field, in our DFT code (9 atoms): 237 s on 16 vCPUs (AMD EPYC 9755).", "HSE06 Fermi sheets at 295 K, with their orbits in a magnetic field, in our DFT code (9 atoms): 360 s on 16 vCPUs (Intel Xeon).", "r²SCAN with spin–orbit coupling Fermi sheets at 295 K, with their orbits in a magnetic field, in our DFT code (9 atoms): 371 s on 16 vCPUs (AMD EPYC)."]}